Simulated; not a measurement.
{"formula": "CaBiNiO(PO4)2", "space_group": "Pnma", "property": "orbital make-up of the electronic states", "method": {"name": "r²SCAN+U (U = 2.4 eV on Ni), with Löwdin's projections of the states", "program": "our DFT code", "known_error": "In our tests on eleven compounds of Cr to Ni, VASP's U, which acts on other orbitals than our DFT code's, gave the d states 1 to 9 points more of the valence edge, in one made the lowest empty state another band's, and moved the d states' centre up by up to 0.4 eV and the anion's p down by up to 0.6 in the five where those were compared, while another choice of orbitals often changes a share by 10 to 60% of itself."}, "notes": ["Our DFT code projects the states on free atoms' orbitals, made orthogonal by Löwdin's method, and our own script averages over energy, so counts and shares are approximate.", "A shell's centre is the mean energy of the middle 80% of its filled states, over all its element's atoms, and its marks are the means around their 10% and 90% points. Its count includes its share of the bonds, so a formally empty shell has one too.", "What a shell has below the lowest energy that is counted, as in the 2s bands of N, O and F, is left out, so its count can be short.", "Energies are from the Fermi level, and states are counted down to −12 eV, or −17 for Bi 6s. A shell may have gaps between its marks, so its centre is a mean and needn't be a level. Weight in a distant band can pull a mark far out, and the centre too.", "The U lowers the filled states of the shell that it acts on and raises the empty ones, so these figures depend on its size.", "Densities of states are of both spins, and are converged to about 5%, except beside narrow peaks and in dips. Those at the Fermi level are averaged over about 0.1 eV, so beside a steep edge they take in its tail.", "The rest of the states lies in shells that aren't named, such as most elements' outer s, or in no orbital, as between the atoms. Most metals' empty p shells aren't projected on, so their neighbours' counts and shares take in part of that weight.", "The empty d shell of Ca is projected on for the shares, and not for the counts.", "The d shell of Ca is wide enough to take in part of the neighbours' states, so its weight at the Fermi level can be too high.", "These states are calculated without spin–orbit coupling, which would split Bi 6p.", "The remaining notes are on the crystal's structure and ground state.", "r²SCAN+U can choose the wrong magnetic order, or give one to a crystal that really has none."], "caution": "The crystal's structure or ground state is in some doubt; see the notes after the results.", "structure": {"cell": {"a": 14.661, "b": 6.727, "c": 7.299}, "sites": [["Ca", "4c", 0.2038, 0.25, 0.0995], ["Bi", "4c", 0.1167, 0.25, 0.6346], ["Ni", "4a", 0, 0, 0], ["P", "4c", 0.3179, 0.25, 0.6169], ["P", "4c", 0.4187, 0.25, 0.1404], ["O", "4c", 0.0648, 0.25, 0.8965], ["O", "4c", 0.248, 0.25, 0.452], ["O", "4c", 0.2545, 0.25, 0.7883], ["O", "4c", 0.4812, 0.25, 0.3073], ["O", "4c", 0.4716, 0.25, 0.9602], ["O", "8d", 0.1255, 0.5589, 0.1127], ["O", "8d", 0.149, 0.5734, 0.6415]], "relaxed_in": "r²SCAN+U (U = 2.4 eV on Ni)", "starting_structure": "a calculated one from the Materials Project"}, "values": {"filled_shells": {"Bi 6s": {"electrons_per_atom": 1.5, "centre_eV": -8.55, "lower_mark_eV": -11.0, "upper_mark_eV": -0.6}, "Bi 6p": {"electrons_per_atom": 1.2, "centre_eV": -5.16, "lower_mark_eV": -8.0, "upper_mark_eV": -2.1}, "Ni 3d": {"electrons_per_atom": 8.2, "centre_eV": -2.97, "lower_mark_eV": -5.4, "upper_mark_eV": -1.3}, "P 3p": {"electrons_per_atom": 1.0, "centre_eV": -5.84, "lower_mark_eV": -6.9, "upper_mark_eV": -3.4}, "O 2p": {"electrons_per_atom": 5.1, "centre_eV": -3.56, "lower_mark_eV": -7.0, "upper_mark_eV": -1.3}}, "states_at_the_fermi_level_per_eV_per_atom": 0.11, "mean_states_per_eV_per_atom_in_ranges_from_the_fermi_level": {"−1.5 to 0 eV": 0.37, "−0.3 to 0 eV": 0.12, "0 to 0.3 eV": 0.13, "0 to 1.5 eV": 0.048}, "shares_at_the_fermi_level_percent": {"O 2p": 65, "Bi 6s": 20, "Bi 6p": 5, "Ni 3d": 4, "P 3p": 1, "the rest": 5}, "states_at_the_fermi_level_per_eV_per_atom_of_its_element": {"Ca 3d": 0.008, "Bi 6s": 0.32, "Bi 6p": 0.072, "Ni 3d": 0.064, "P 3p": 0.007, "O 2p": 0.11}}, "ground_state": {"method": "r²SCAN+U", "program": "our DFT code", "energy_above_hull_meV_per_atom": 92, "magnetic_order": "antiferromagnetic"}, "notes_on_the_results": {"notes": ["Within 1.5 eV of the Fermi level the density of states, per eV and atom and averaged over about 0.1 eV, is highest (0.72) at −1.35 eV. Within 1.5 eV of the Fermi level it is lowest (0.000) at the upper end of that range.", "The remaining notes are on the crystal's structure and ground state.", "In its magnetic order, a distortion shifts atoms by up to 0.02 Å, which is averaged out in the structure that is given.", "The electrons with a U may settle in several states, and this is the lowest that a search found in this cell.", "The crystal comes out as a metal with its U, which suits insulators: a U favours moments, and an order of charges or orbitals that would open a gap can be missed.", "The ground state leaves out spin–orbit coupling, which would change its few states at the Fermi level."]}, "run_times": {"this_property": ["Our DFT code, r²SCAN+U single point with density of states (112 atoms, 45 k-points, 225-point k-mesh for the density of states, spin-polarised): 24 min on 16 vCPUs (AMD EPYC).", "Our DFT code, r²SCAN+U single point with density of states (112 atoms, 45 k-points, 225-point k-mesh for the density of states, spin-polarised): 30 min on 32 vCPUs (Intel Xeon).", "Together these used 22 vCPU-hours.", "Of these, the runs added for the analysis of the shells (methods run: r²SCAN+U) used 6.4 vCPU-hours.", "Of these, the runs added for the analysis of the Fermi level (methods run: r²SCAN+U) used 16 vCPU-hours.", "A calculation may also rest on runs that weren't added for it."]}}